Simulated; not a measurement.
{"formula": "SrAu2F12", "space_group": "P-4m2", "property": "refractive index and optical absorption", "method": {"name": "r²SCAN+rVV10 by independent particles, moved to HSE06's gap, without excitons, local fields, phonons or spin–orbit coupling", "program": "dft", "known_error": "In our tests on 54 crystals with direct gaps over 1.2 eV, it missed the refractive index measured below the gap by 3% on average, while Abbe numbers were about a quarter too high, and absorption near the edge was often only half the measured."}, "notes": ["Local fields would lower the index and the absorption most for light polarised perpendicular to its layers. In our tests on four layered semiconductors, that index less the one within the layers was 0.2 to 0.6 too high, so a large birefringence may be half the real one, and a small one many times too small or of the wrong sign. If p, d or f levels of Au form a band edge, spin–orbit coupling mixes them, which can brighten a weak or forbidden transition, though not one that parity forbids, and can shrink the spread between polarisations.", "If this gap lies between the filled and the empty d levels of Au, excitations within that shell can absorb light far below it.", "The onsets share the error of HSE06's gap. In our one test on a compound with trivalent Cu, Ag or Au, the mixed-valent AgO, HSE06's gap was a few tenths of an eV narrower than the measured one, though it often overstates other metals' gaps between d levels.", "The remaining notes are on the crystal's structure and ground state.", "In our tests on compounds of Rh, Ir, Pd, Pt or Au with oxygen or a halogen, the gap in r²SCAN+rVV10 was typically 30 to 50% narrower than HSE06's, which may itself be too wide.", "With spin–orbit coupling a gap in r²SCAN+rVV10 is usually too narrow, so it needn't be nearer the real one than the gap without."], "structure": {"cell": {"a": 6.08, "c": 6.505}, "sites": [["Sr", "1a", 0, 0, 0], ["Au", "2g", 0, 0.5, 0.2587], ["F", "2g", 0, 0.5, 0.549], ["F", "2g", 0, 0.5, 0.9637], ["F", "8l", 0.2087, 0.2647, 0.2491]], "relaxed_in": "r²SCAN+rVV10", "starting_structure": "a guess, made by putting other elements into another crystal's structure, and relaxing or resizing it with learned potentials"}, "values": {"refractive_index_at_long_wavelengths": 1.7, "electronic_permittivity": 2.88, "refractive_index_at_589_nm": 1.74, "birefringence_at_long_wavelengths": 0.01, "birefringence_at_589_nm": 0.009, "abbe_number": 23, "onset_of_direct_absorption_at_1_per_μm_eV": 4.06, "onset_above_band_gap_eV": 0.16, "onset_of_direct_absorption_at_10_per_μm_eV": 4.33, "direct_absorption_at_589_nm_per_μm": 0, "efficiency_of_an_ideal_solar_cell_0.5_μm_thick_by_direct_absorption_percent": 0.0}, "ground_state": {"method": "r²SCAN+rVV10", "program": "dft", "energy_above_hull_meV_per_atom": 0, "magnetic_order": "none"}, "notes_on_the_results": {"notes": ["Every transition is moved up by 1.62 eV, which makes the least direct gap 3.90 eV, as in HSE06. That is also its band gap.", "The transition across r²SCAN+rVV10's least direct gap, at M, is weak: its Kane energy 2|p|²/m is 0.02 eV, as a mean over polarisations (0.03 across c and 0.00 along c). Several states lie at each end, and the Kane energy is summed over those at one end. The first transition at that point whose mean Kane energy is 1 eV or more lies 2.20 eV higher.", "Some polarisation reaches 1 per μm at 4.02 eV, and at 4.27 eV all of them do, a spread of 0.25 eV. By axis, it is first reached at 4.02 eV across c and 4.27 eV along c.", "Up to 11 eV, the mean ε₂, smoothed, has peaks of 0.85 at 4.4 eV, 4.4 at 6.2 eV and 8.8 at 7.6 eV.", "Spin–orbit coupling, which is left out, narrows the band gap by 0.10 eV, but hardly changes the least direct one.", "In hindsight, the test on AgO probably shows no error of HSE06's."]}, "run_times": {"this_property": ["HSE06 single point with band energies (15 atoms, 54 k-points, bands at 6 k-points): 38 s on 16 vCPUs (AMD EPYC).", "r²SCAN+rVV10 single point with independent-particle optics, 2 runs (15 atoms, 5×5×5 k-mesh): 19 s (1 k-point for the optics, 28 empty bands) and 2.6 min (55 empty bands) on 4 vCPUs (AMD EPYC).", "Together these used 22 vCPU-minutes."]}}